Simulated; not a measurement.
{"material": "amorphous SiO₂/largely crystalline HfO₂ with an oxide layer of 75% V and 25% Sn", "family": "dipole layers between amorphous silica and largely crystalline hafnia", "design": {"dopant": "Sn", "codopant": "V", "share": 75}, "added_cations_1e14_per_cm2": {"Sn": 1.81, "V": 5.44}, "method": "Learned potentials made this structure. NEP89 quenched the two films, and PET-MAD relaxed them, and then, with every mass set to 25 u, melted the middle of the stack at 5000 K, held it at 3200 K for 4.5 ps, cooled it to 1400 K in 9 ps and then to 100 K, and relaxed it. r²SCAN at 500 eV (PAW, Γ point, dipole correction) then relaxed it for up to 12 steps, towards 0.12 eV/Å. Atoms tagged 0 stayed where the potentials put them, and those tagged 2 moved as one body. The undoped stacks' and crystalline oxides' values were calculated beforehand in the DFT code, with the same PAW files. A threshold shift is the vacuum step of a blank, which is the same stack with a layer of HfO₂, less this stack's.", "check_against_measurements": "This method missed its check: for six elements, differences between mean shifts were 0.32 V off, where 0.25 was allowed and predicting no change gives 0.44. That supports a large change's direction, and not its size. The other quantities are unchecked. No measured shift was compared for Sn. No measured shift was compared for V.", "limits": "There is no silicon channel, gate metal or fixed charge, and the layer was put at the interface by hand. The potentials have no explicit long-range electrostatics. PET-MAD's energies favour large dipoles more than r²SCAN's do, so it probably exaggerates differences between layers. The slab's free faces can set its gap. The melt's height is fixed by an assumed volume for each oxide, which the added thickness mostly repeats.", "note": "This is one small glass. Its step scatters from glass to glass by 0.6 to 1.2 V, depending on the layer, so only the mean of many is a prediction. A state's shares are as the DFT code divides it among the atoms, and another division would give other shares.", "zero_of_the_shifts": "The blank only adds HfO₂ to HfO₂, which should shift nothing, yet its vacuum step lies 0.26 ± 0.05 V from that of the stack with no layer, for an unknown cause. So the zero of these shifts is unsure by about that much, and those from the blank were mostly more negative than the measured ones. This layer's mean shift is negative from the blank and positive from the stack with no layer, so the calculation doesn't show which way it moves a threshold.", "threshold_shift_of_all_cells_V": {"mean": -0.144, "standard_error": 0.078, "cells": 119, "mean_from_the_stack_with_no_layer": 0.134}, "r2SCAN": {"vacuum_step_hafnia_less_silica_eV": -1.796, "slab_gap_eV": 2.207, "highest_filled_state_shares": {"O": 0.96, "Si": 0.04, "Hf": 0.0, "Sn": 0.0, "V": 0.0}, "lowest_empty_state_shares": {"O": 0.25, "Si": 0.0, "Hf": 0.02, "Sn": 0.01, "V": 0.73}, "threshold_shift_V": 0.157, "largest_force_left_eV_per_angstrom": 0.086, "dopants": {"Sn": {"effective_coordination_number": 4.35, "oxygen_bond_angstrom": 1.977, "share_of_its_oxygens_on_Si": 0.56, "share_of_its_oxygens_on_Hf": 0.22}, "V": {"effective_coordination_number": 3.72, "oxygen_bond_angstrom": 1.711, "share_of_its_oxygens_on_Si": 0.14, "share_of_its_oxygens_on_Hf": 0.48}}, "Si_O_Si_bridges": 44, "oxygens_on_one_Si": 8, "O_O_bonds": 0}, "HSE06_on_that_structure": {"vacuum_step_hafnia_less_silica_eV": -1.872, "slab_gap_eV": 3.512}, "structure_from_the_learned_potentials": {"cell_angstrom": [10.5, 10.5, 30.0], "elements": "O O Si O Si O Si O O O O Si O Si O O Si O O O O O O Si O O O O Si O O O Si Si Si O O Si O O Si O Si O O Si Si O O Si O Si Si O Si Si O O O O O O O O O O O Si O O Si Si O O Hf Hf O O O Hf Hf O O O O Hf Hf O Hf O Hf Hf O O O O O O O Hf Hf O O O O O O O O O Hf Hf O O O Hf Hf O O Hf O Hf O O O O Hf O Hf Hf O Hf Hf O O O O O Hf O Hf O O O O Sn O O O Sn V O O O O V V V O O O O O O V O O O O O V", "tags": "000011001110110101010000001100001000010110110011101011110100011001001010111221221112122122212111212211112111122112121222212221112221122212121221111111111111111111111111111", "positions_angstrom": [[2.664, 7.051, 7.57], [5.564, 3.476, 8.041], [6.219, 0.589, 7.071], [2.446, 10.055, 8.981], [3.944, 3.92, 11.94], [8.084, 10.268, 10.56], [6.163, 3.412, 6.541], [1.375, 8.033, 5.537], [8.467, 9.804, 13.292], [6.754, 6.663, 10.281], [0.326, 8.461, 12.955], [8.824, 4.387, 7.359], [2.502, 7.083, 12.193], [5.81, 1.65, 12.312], [7.292, 1.156, 8.183], [7.706, 4.728, 11.795], [5.41, 6.345, 6.047], [3.912, 7.047, 9.952], [6.736, 7.254, 5.738], [10.5, 0.067, 9.808], [0.376, 8.959, 7.789], [8.032, 5.595, 8.039], [9.531, 3.603, 8.599], [0.558, 3.048, 8.621], [3.46, 4.846, 8.62], [6.916, 9.828, 6.337], [4.75, 2.795, 12.803], [6.027, 1.421, 10.687], [0.179, 8.973, 6.19], [4.008, 6.889, 5.353], [3.392, 2.081, 8.642], [5.607, 4.732, 5.724], [7.952, 3.728, 13.063], [7.649, 8.38, 6.529], [3.836, 6.4, 8.497], [9.908, 4.815, 6.218], [5.872, 1.86, 6.074], [1.642, 8.447, 11.984], [5.21, 6.528, 7.646], [1.16, 8.41, 10.434], [9.466, 0.676, 10.85], [7.77, 8.082, 8.139], [4.003, 6.894, 11.56], [9.094, 6.614, 10.239], [9.162, 8.438, 5.891], [3.307, 0.58, 8.019], [7.903, 6.796, 9.09], [10.332, 1.081, 12.16], [9.61, 3.659, 13.191], [0.934, 4.253, 6.113], [7.235, 2.265, 12.864], [4.21, 3.451, 8.905], [7.383, 1.109, 9.839], [5.206, 0.229, 12.878], [0.97, 9.46, 9.214], [4.263, 9.401, 12.941], [0.987, 2.714, 5.491], [4.424, 3.493, 10.474], [1.383, 4.032, 7.642], [1.86, 5.415, 5.48], [4.829, 0.07, 7.767], [0.998, 2.978, 10.162], [8.657, 2.029, 10.335], [2.594, 0.757, 6.564], [7.766, 3.491, 6.559], [4.898, 8.153, 12.091], [0.278, 0.039, 5.684], [2.464, 6.873, 5.95], [2.725, 9.645, 12.371], [0.528, 1.597, 7.873], [7.934, 6.277, 11.391], [1.073, 1.298, 6.343], [2.149, 8.343, 19.486], [8.057, 2.228, 18.526], [8.649, 5.22, 20.493], [2.457, 8.717, 24.226], [0.986, 8.72, 22.832], [0.292, 3.013, 16.969], [8.957, 8.728, 22.625], [2.459, 1.715, 24.225], [8.567, 8.824, 20.55], [10.178, 0.068, 21.039], [7.461, 7.12, 20.433], [1.311, 10.468, 24.647], [9.078, 2.233, 15.352], [2.458, 5.213, 24.223], [10.374, 3.466, 23.11], [8.024, 8.371, 18.169], [7.711, 5.219, 24.21], [3.756, 6.966, 24.596], [5.121, 6.968, 23.12], [6.266, 6.894, 18.668], [3.754, 10.466, 24.601], [2.602, 3.08, 19.749], [4.922, 10.449, 21.063], [7.605, 3.402, 20.71], [8.958, 1.718, 22.628], [10.318, 10.167, 17.371], [0.989, 5.216, 22.827], [5.118, 10.467, 23.123], [1.012, 10.251, 19.482], [1.118, 2.669, 14.318], [2.355, 0.073, 20.923], [8.009, 10.443, 16.567], [3.703, 8.721, 22.64], [10.21, 3.517, 20.862], [10.06, 6.836, 21.002], [4.883, 3.401, 20.934], [9.976, 5.234, 18.941], [6.233, 8.718, 22.827], [5.122, 3.466, 23.12], [3.726, 5.074, 20.484], [7.729, 0.062, 20.304], [6.235, 1.716, 22.833], [2.015, 6.883, 15.157], [10.376, 6.968, 23.109], [3.761, 1.575, 20.5], [9.008, 6.971, 24.578], [6.565, 10.465, 24.645], [7.71, 8.719, 24.212], [8.961, 5.219, 22.625], [3.786, 8.85, 20.532], [1.311, 3.468, 24.647], [9.006, 10.47, 24.588], [3.707, 1.714, 22.639], [7.403, 5.172, 18.886], [9.331, 1.488, 17.236], [3.14, 0.24, 18.63], [7.712, 1.716, 24.216], [10.373, 10.47, 23.113], [3.755, 3.463, 24.596], [0.822, 3.698, 19.071], [8.826, 1.735, 20.481], [6.235, 5.219, 22.826], [6.566, 3.471, 24.641], [1.313, 6.965, 24.641], [4.534, 6.97, 20.928], [9.006, 3.469, 24.581], [0.658, 6.929, 19.265], [3.707, 5.213, 22.64], [6.305, 3.456, 18.973], [0.989, 1.718, 22.831], [6.567, 6.969, 24.64], [1.665, 5.239, 17.45], [3.937, 7.555, 16.921], [6.193, 5.004, 15.79], [5.064, 0.066, 16.63], [1.866, 5.485, 20.023], [0.058, 1.647, 19.065], [0.715, 2.857, 12.139], [0.909, 6.158, 16.29], [6.61, 6.63, 16.768], [10.195, 8.735, 19.423], [4.925, 5.255, 18.919], [0.165, 7.366, 17.236], [4.823, 0.015, 18.175], [8.916, 9.094, 16.904], [9.149, 8.422, 13.568], [4.114, 8.807, 14.467], [2.379, 3.878, 12.304], [5.208, 8.855, 18.932], [7.409, 4.478, 14.38], [8.206, 7.159, 12.724], [6.044, 3.512, 16.991], [3.747, 7.31, 15.358], [4.495, 5.452, 12.1], [5.29, 1.579, 18.999], [10.315, 5.134, 15.406], [4.631, 5.895, 14.904], [9.034, 8.232, 15.345], [10.392, 3.31, 15.209]]}, "structure_after_r2SCAN": {"cell_angstrom": [10.5, 10.5, 30.0], "elements": "O O Si O Si O Si O O O O Si O Si O O Si O O O O O O Si O O O O Si O O O Si Si Si O O Si O O Si O Si O O Si Si O O Si O Si Si O Si Si O O O O O O O O O O O Si O O Si Si O O Hf Hf O O O Hf Hf O O O O Hf Hf O Hf O Hf Hf O O O O O O O Hf Hf O O O O O O O O O Hf Hf O O O Hf Hf O O Hf O Hf O O O O Hf O Hf Hf O Hf Hf O O O O O Hf O Hf O O O O Sn O O O Sn V O O O O V V V O O O O O O V O O O O O V", "tags": "000011001110110101010000001100001000010110110011101011110100011001001010111221221112122122212111212211112111122112121222212221112221122212121221111111111111111111111111111", "positions_angstrom": [[2.664, 7.051, 7.57], [5.564, 3.476, 8.041], [6.219, 0.589, 7.071], [2.446, 10.055, 8.981], [4.034, 3.9, 11.936], [8.091, 10.246, 10.563], [6.163, 3.412, 6.541], [1.375, 8.033, 5.537], [8.561, 9.709, 13.275], [6.803, 6.618, 10.296], [0.421, 8.41, 12.917], [8.824, 4.387, 7.359], [2.597, 7.058, 12.174], [5.901, 1.64, 12.304], [7.292, 1.156, 8.183], [7.824, 4.653, 11.737], [5.41, 6.345, 6.047], [3.962, 7.065, 9.936], [6.736, 7.254, 5.738], [10.508, 0.005, 9.806], [0.376, 8.959, 7.789], [8.032, 5.595, 8.039], [9.531, 3.603, 8.599], [0.558, 3.048, 8.621], [3.46, 4.846, 8.62], [6.916, 9.828, 6.337], [4.878, 2.812, 12.81], [6.076, 1.436, 10.678], [0.179, 8.973, 6.19], [4.008, 6.889, 5.353], [3.392, 2.081, 8.642], [5.607, 4.732, 5.724], [8.101, 3.656, 12.999], [7.649, 8.38, 6.529], [3.836, 6.4, 8.497], [9.908, 4.815, 6.218], [5.872, 1.86, 6.074], [1.737, 8.413, 11.946], [5.21, 6.528, 7.646], [1.228, 8.362, 10.409], [9.487, 0.63, 10.841], [7.77, 8.082, 8.139], [4.093, 6.879, 11.534], [9.145, 6.608, 10.196], [9.162, 8.438, 5.891], [3.307, 0.58, 8.019], [7.922, 6.795, 9.082], [10.392, 1.01, 12.135], [9.752, 3.577, 13.11], [0.934, 4.253, 6.113], [7.35, 2.204, 12.841], [4.21, 3.451, 8.905], [7.418, 1.093, 9.829], [5.276, 0.222, 12.853], [0.993, 9.423, 9.205], [4.352, 9.384, 12.911], [0.987, 2.714, 5.491], [4.466, 3.465, 10.465], [1.383, 4.032, 7.642], [1.86, 5.415, 5.48], [4.829, 0.07, 7.767], [1.037, 2.973, 10.147], [8.712, 1.993, 10.311], [2.594, 0.757, 6.564], [7.766, 3.491, 6.559], [4.987, 8.134, 12.069], [0.278, 0.039, 5.684], [2.464, 6.873, 5.95], [2.81, 9.618, 12.337], [0.528, 1.597, 7.873], [8.02, 6.209, 11.354], [1.073, 1.298, 6.343], [2.383, 8.153, 19.362], [8.298, 2.074, 18.403], [8.891, 5.044, 20.37], [2.691, 8.537, 24.094], [1.221, 8.54, 22.701], [0.518, 2.86, 16.858], [9.192, 8.548, 22.494], [2.693, 1.536, 24.094], [8.822, 8.642, 20.415], [10.407, -0.131, 20.905], [7.71, 6.923, 20.367], [1.546, 10.289, 24.515], [9.247, 2.084, 15.275], [2.692, 5.034, 24.092], [10.609, 3.287, 22.979], [8.246, 8.159, 18.12], [7.946, 5.039, 24.078], [3.99, 6.786, 24.464], [5.355, 6.788, 22.989], [6.506, 6.72, 18.602], [3.989, 10.287, 24.469], [2.862, 2.889, 19.568], [5.155, 10.279, 20.924], [7.847, 3.226, 20.592], [9.192, 1.538, 22.496], [10.593, 10.001, 17.229], [1.224, 5.036, 22.696], [5.353, 10.288, 22.991], [1.247, 10.066, 19.349], [1.262, 2.478, 14.226], [2.579, -0.094, 20.795], [8.247, 10.247, 16.56], [3.938, 8.542, 22.508], [10.462, 3.324, 20.738], [10.316, 6.669, 20.866], [5.114, 3.228, 20.808], [10.212, 5.048, 18.814], [6.467, 8.539, 22.695], [5.356, 3.287, 22.988], [3.957, 4.891, 20.355], [7.972, -0.121, 20.164], [6.47, 1.536, 22.702], [2.218, 6.805, 15.064], [10.611, 6.788, 22.977], [3.998, 1.402, 20.372], [9.242, 6.791, 24.447], [6.799, 10.286, 24.513], [7.944, 8.539, 24.08], [9.195, 5.04, 22.494], [4.017, 8.679, 20.396], [1.545, 3.288, 24.515], [9.241, 10.291, 24.457], [3.942, 1.535, 22.508], [7.649, 5.004, 18.766], [9.559, 1.305, 17.12], [3.442, -0.001, 18.534], [7.947, 1.537, 24.084], [10.607, 10.291, 22.981], [3.99, 3.283, 24.464], [1.062, 3.519, 18.958], [9.06, 1.553, 20.355], [6.47, 5.039, 22.694], [6.8, 3.291, 24.51], [1.548, 6.785, 24.51], [4.767, 6.791, 20.791], [9.24, 3.289, 24.45], [0.902, 6.74, 19.129], [3.941, 5.034, 22.508], [6.548, 3.298, 18.846], [1.223, 1.539, 22.699], [6.801, 6.79, 24.508], [1.91, 5.126, 17.333], [4.14, 7.442, 16.848], [6.356, 4.896, 15.697], [5.355, -0.123, 16.547], [2.088, 5.274, 19.91], [0.292, 1.456, 18.935], [0.828, 2.758, 12.098], [1.13, 6.021, 16.169], [6.812, 6.489, 16.692], [10.432, 8.556, 19.262], [5.16, 5.082, 18.802], [0.355, 7.206, 17.126], [5.13, -0.171, 18.096], [9.177, 8.896, 16.875], [9.259, 8.327, 13.522], [4.231, 8.793, 14.44], [2.47, 3.82, 12.298], [5.48, 8.662, 18.84], [7.642, 4.419, 14.339], [8.313, 7.07, 12.697], [6.232, 3.377, 16.867], [3.94, 7.252, 15.281], [4.579, 5.434, 12.06], [5.543, 1.418, 18.88], [10.567, 4.977, 15.282], [4.849, 5.861, 14.79], [9.222, 8.094, 15.291], [10.567, 3.156, 15.134]]}, "run_times": ["melt and quench of 2 cells with the learned potential PET-MAD, 64 runs (171 atoms): 2,137 to 6,844 s each on 4 vCPUs (AMD EPYC, Intel Xeon).", "r²SCAN relaxation, 128 runs (171 atoms): 112 to 1,856 s each on 16 vCPUs (AMD EPYC, Intel Xeon).", "HSE06 single point, 4 runs (171 atoms): 634 to 1,281 s each on 16 vCPUs (AMD EPYC, Intel Xeon)."]}